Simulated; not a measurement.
{"formula": "V3CrAl2C2", "space_group": "P3m1", "property": "magnetic ground state among collinear orders", "method": {"name": "r²SCAN", "program": "dft", "known_error": "On metals of V to Ni other than oxides and halides in our tests, it told rightly whether a magnet has a net moment or is an antiferromagnet in 82 of 96, made strong magnets' net moments 14% too large on average, and gave moments to 13 of 22 that have no magnetic order. Its competing phases and elements may have used any of our builds. Put on one zero, their energies agreed within 0.13 meV per atom in nine of ten, but about one magnetic run in fifty ended in another state."}, "notes": ["The moments are spins alone, and a site's is that within a sphere whose radius is about 0.4 of its atom's shortest bond.", "A label such as V3 counts that element's sites, in the structure's order.", "r²SCAN puts the magnetic metals Cr, Fe and Co too low in energy beside many of their compounds, so one that has been made can seem unstable, most of all where that element is among its competing phases.", "Plain r²SCAN's moments in the antiferromagnetic metals that we tested were about right where the measured ones are large, but 1 to 2 μB too high where those are about 2 μB or less. Plain r²SCAN also gives moments, small or large, to many metals that have no magnetic order."], "caution": "Some of these results are doubtful; see the notes after them.", "structure": {"cell": {"a": 2.879, "c": 13.08}, "sites": [["V", "1a", 0, 0, 0], ["V", "1a", 0, 0, 0.3298], ["V", "1b", "1/3", "2/3", 0.5025], ["Cr", "1b", "1/3", "2/3", 0.8311], ["Al", "1a", 0, 0, 0.6678], ["Al", "1b", "1/3", "2/3", 0.1647], ["C", "1c", "2/3", "1/3", 0.4162], ["C", "1c", "2/3", "1/3", 0.914]], "relaxed_in": "r²SCAN", "starting_structure": "a calculated one from the Open Quantum Materials Database"}, "values": {"magnetic_order": "antiferromagnetic", "kind_of_order_is_decided_in_this_method": true, "net_moment_μB_per_formula_unit": 0.0, "site_moments_μB": {"V3": [0.29, -0.29], "Cr": [1.45, -1.45], "C2": [0.04, -0.04]}, "list_of_orders": [{"order": "the ground state's order (spins opposed in 2/3 of the Cr–Cr pairs at 2.87 Å, 1/3 at 4.98 Å and none at 12.96 Å)", "energy_meV_per_magnetic_atom": -60}, {"order": "spins opposed in 2/3 of the Cr–Cr pairs at 2.87 Å, 1/3 at 4.98 Å and all at 12.96 Å", "energy_meV_per_magnetic_atom": -60}, {"order": "spins opposed in 2/3 of the Cr–Cr pairs at 2.87 Å, 1/3 at 4.98 Å and half at 12.96 Å", "energy_meV_per_magnetic_atom": -60}, {"order": "spins opposed in 2/3 of the Cr–Cr pairs at 2.87 Å, 2/3 at 4.98 Å and none at 12.96 Å", "energy_meV_per_magnetic_atom": -39}, {"order": "parallel spins (0.4 μB on Cr)", "energy_meV_per_magnetic_atom": 0}]}, "ground_state": {"method": "r²SCAN", "program": "dft", "energy_above_hull_meV_per_atom": 53}, "notes_on_the_results": {"notes": ["By their coarse meshes of k-points, the list's energies can be several meV off.", "Spins are opposed in 2/3 of the Cr–Cr pairs at 2.88 Å. The spins form (110) layers 1.4 Å apart, two up and two down.", "This is the lowest state found from 13 collinear starts. The list's distances and energies, per Cr, are from rougher runs with fewer k-points, on the structure relaxed from parallel spins. With the two compared states relaxed and with the full k-points, this state lies 87 meV per Cr below parallel spins. The list leaves out further states, from −33 up.", "By our own fit to the orders' energies, the Cr–Cr pairs at 2.87 Å favour opposed spins, yet this order has 1/3 of them parallel. So a non-collinear order, which this search leaves out, is likely to be lower."]}}